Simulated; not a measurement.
{"formula": "RbSnIO6", "space_group": "P6_322", "property": "Pockels effect", "method": {"name": "r²SCAN perturbation theory for χ⁽²⁾, the Raman tensors, the Born charges and the vibrations at Γ, in a clamped cell at 0 K and at low optical frequency", "program": "The DFT code, with our own scripts for combining those by Veithen, Gonze and Ghosez's formula", "known_error": "In our tests on ten bulk crystals with gaps over 1.5 eV in r²SCAN, a main entry was typically 16% from the measured one and 0.6 to 1.3 times it, but three or four times off against films of AlN and GaN, and other entries were rougher."}, "notes": ["r is in Voigt's notation, with x along a and z along c. Symmetry gives the entries that aren't listed, and all change sign in the inverted crystal.", "Each largest value is over all polarisations of the light and directions of the field. The field's sense, which isn't given, is the one that makes r positive, and its parts' signs follow that.", "A field E changes the refractive index n by −n³rE/2.", "The values leave out spin–orbit coupling.", "The remaining notes are on the crystal's structure and ground state.", "The gap in r²SCAN is typically 20 to 30% too narrow, by our tests."], "structure": {"cell": {"a": 5.306, "c": 12.652}, "sites": [["Rb", "2a", 0, 0, 0], ["Sn", "2c", "1/3", "2/3", 0.25], ["I", "2d", "1/3", "2/3", 0.75], ["O", "12i", 0.0254, 0.3944, 0.8364]], "relaxed_in": "r²SCAN", "starting_structure": "a calculated one from the Materials Project"}, "values": {"largest_r_pm_per_V": 0.07, "largest_n3r_pm_per_V": 0.31, "largest_n3r_over_the_permittivity_along_the_field_pm_per_V": 0.04, "of_the_largest_r": {"light_polarised": "at θ = 45° from z, at any φ", "field": "at θ = 90° from z and at the light's φ plus 90°", "electrons_part_pm_per_V": 0.0, "ions_part_pm_per_V": 0.07, "clamped_permittivity_along_the_field": 7.56, "vibrations_that_give_most": [{"frequency_cm-1": 281, "part_pm_per_V": 0.21, "kinetic_energy": "50% on Sn and 41% on O"}, {"frequency_cm-1": 195, "part_pm_per_V": -0.2, "kinetic_energy": "96% on O"}, {"frequency_cm-1": 540, "part_pm_per_V": -0.19, "kinetic_energy": "86% on O and 11% on I"}]}, "r_pm_per_V": {"r41": 0.07}, "electrons_parts_pm_per_V": {"r41": 0.0}, "ions_parts_pm_per_V": {"r41": 0.07}, "refractive_indices_for_light_polarised": {"across c": 1.754, "along c": 1.531}}, "ground_state": {"method": "r²SCAN", "program": "dft", "energy_above_hull_meV_per_atom": 38, "magnetic_order": "none"}, "notes_on_the_results": {"notes": ["The electrons' response keeps r²SCAN's own gap, which is about 3.1 eV on its k-mesh, though a mesh can miss the band edges. The cell is clamped, as above its acoustic resonances, so the part that a piezoelectric strain adds is left out.", "The product n³r is largest for about the same light and field as r.", "The ratio of n³r to the clamped permittivity along the field is largest for about the same light and field as r."]}, "run_times": {"this_property": ["r²SCAN DFPT Raman tensors and χ⁽²⁾ with their ground state (18 atoms, 18 k-points, 32-point k-mesh for the density and further k-points of its own for the field's response): 53 s on 16 vCPUs (AMD EPYC).", "r²SCAN DFPT Γ-point phonons, permittivity and Born charges with their ground state (18 atoms, 50 k-points, further k-points of its own for the field's response): 4.4 min on 4 vCPUs (AMD EPYC 7R13).", "Together these used 32 vCPU-minutes."]}}